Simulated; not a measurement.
{"formula": "SrCaSi", "space_group": "Pnma", "property": "point defect", "of": {"defect": "Ca on Sr's site"}, "method": {"name": "r²SCAN supercell at one k-point, searched from several starting structures in PBEsol, corrected for its size, and set against HSE06's band edges", "program": "VASP 6.6.1, with our DFT code for the band edges and the permittivity, and pydefect 0.10.1 for the correction", "known_error": "This sort of defect wasn't checked systematically, but donors' levels deeper than 0.1 eV were 0.4 eV from measured ones on average, and anion vacancies' 0.6 eV; formation energies were 0.5 eV off for Schottky and Frenkel pairs, nearly all in halides, and a like calculation of neutral oxygen vacancies was 0.8 eV off."}, "notes": ["Charges from +2 to −2 were calculated, in a supercell of 48 atoms whose images lie 12.2 Å apart. There, at one mean-value k-point, away from Γ, VASP relaxed 15 defect structures with PBEsol, and then, with r²SCAN, the best at each charge that the defect held. A relaxation stops, often at its first step in the second functional, once it is predicted to gain under 4 meV more in the first or 8 meV in the second, and that gain is counted. One that runs out of steps may have up to 50 meV left. The size correction (after Kumagai and Oba) uses a static permittivity of 23 to 26 by axis.", "An electron that might trap itself beside it wasn't sought. Only the nearest neighbours are listed, so longer bonds may be left out."], "values": {"host_band_gap_eV": 0.86, "stable_charges": [0], "transition_levels": [], "formation_energy_with_fermi_level_at_valence_band_top_eV": {"0": 0.06}, "formation_energy_with_fermi_level_in_mid_gap_eV": 0.06, "growth_for_these_energies": {"favours_the_defect": "most", "chemical_potentials_from_elements_at_0_K_eV": {"Ca": 0.0, "Sr": -0.01}, "in_equilibrium_with": ["solid Ca₂Si from the Materials Project"]}, "opposite_growth": {"chemical_potentials_from_elements_at_0_K_eV": {"Ca": -0.25, "Sr": 0.0}, "in_equilibrium_with": ["solid Sr₂Si from the Materials Project"], "adds_to_formation_energy_eV": 0.26}}, "structure": {"cell": {"a": 8.098, "b": 4.933, "c": 9.097}, "sites": [["Sr", "4c", 0.0222, 0.25, 0.1794], ["Ca", "4c", 0.1475, 0.25, 0.5744], ["Si", "4c", 0.2681, 0.25, 0.895]], "relaxed_in": "r²SCAN", "starting_structure": "a measured one from the Crystallography Open Database"}, "ground_state": {"method": "r²SCAN", "program": "our DFT code", "energy_above_hull_meV_per_atom": 0, "magnetic_order": "none"}, "notes_on_the_results": {"notes": ["Aligned by the mean electrostatic potential, HSE06's valence-band top lies 0.15 eV below r²SCAN's, and its conduction-band bottom 0.01 eV above r²SCAN's, whose gap is 0.69 eV with the supercell's settings. Unless it is said below, a deep level stays put while those edges move, so its depth changes by that edge's shift.", "The defect is neutral at every Fermi level, with no level in the gap.", "At a charge of 0, it has 5 Si at 3.15 to 3.58 Å and 6 Ca at 3.61 to 3.77 Å, where Sr had 5 Si at 3.26 to 3.58 Å and 6 Ca at 3.60 to 3.81 Å.", "The remaining notes are on the crystal's structure and ground state.", "At its size, the gap in r²SCAN is typically 20 to 40% too narrow, by our tests, and can be under half the real one."]}, "run_times": {"this_property": ["Our DFT code, r²SCAN single point (12 atoms, 45 k-points): 8 s on 4 vCPUs (AMD EPYC).", "Our DFT code, HSE06 single point with band energies (12 atoms, 54 k-points, bands at 3 k-points): 2.5 min on 16 vCPUs (AMD EPYC).", "Our DFT code, r²SCAN single point with band energies (12 atoms, 54 k-points, bands at 4 k-points): 9 s on 4 vCPUs (AMD EPYC).", "Our DFT code, r²SCAN DFPT Γ-point phonons, permittivity and Born charges with their ground state (12 atoms, 108 k-points, 500-point k-mesh for the density and further k-points of its own for the field's response): 2.3 min on 16 vCPUs (AMD EPYC).", "pydefect, finite-size charge corrections, 12 runs: 2 to 3 s each on 4 vCPUs (AMD EPYC), summing to 26 s.", "Its runs, timed or not, include those on the perfect crystal, and any on an element, but not those behind its hull of competing phases."]}}